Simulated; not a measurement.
{"series": "Films of Al3Ta (D022) with diffuse faces", "what_changes": "the face and the current's direction", "about": "These values are gathered from the members' own records, and the series may have further members that aren't given here. A pair of members is compared in the methods that have both. The methods disagree on it if two put it in opposite orders, each by more than any stated margin, and it's otherwise too close to tell if one is within that margin. Signs are counted likewise. A percentage is null where the mean size is within the margin. Agreement between methods doesn't show that they're right.", "quantities": [{"quantity": "the resistivity at 10 nm and 295 K, in µΩ cm", "methods_and_checks": ["Plane-wave PAW DFT, on perfect crystals, each at its functional's own 0 K lattice. Each film or square line is a flawless single crystal at 295 K, with the bulk's bands, and with walls that are assumed to scatter every electron diffusely. Grain boundaries, liners, surface states and confinement are left out, so the narrowest widths only show that model's limit. It's solved in the relaxation-time approximation, in which each state takes the transport time of the nearest patch of the Fermi surface in the bulk's full Boltzmann solution for scattering by phonons. A mean is over 192 evenly spread orientations, as for long grains in series. This model passed its lab check on elemental metals' films. With diffuse faces the main method differed from 16 measured rises in resistivity of thin single-crystal films, of 6 elemental metals and nearly all from one laboratory, by 39% on average (12 too low), where our limit for passing is 50%, and gave about half of the one magnet's. It differed from 12 less certain values by a factor of 1.5 on average. An earlier study of this model missed a stricter limit on more films. Lines are unchecked. No compound has a firm check. The indices count a conventional cell whose a, b and c are 3.84, 3.84 and 8.50 Å."], "members": [{"member": "(001), with the current along [100]", "r²SCAN": 41.5, "PBEsol": 40.1, "RPBE": 44.0, "r²SCAN with spin–orbit coupling": 46.7}, {"member": "(001), with the current at right angles to [100]", "r²SCAN": 41.5, "PBEsol": 40.1, "RPBE": 44.0, "r²SCAN with spin–orbit coupling": 46.7}, {"member": "(100), with the current along [010]", "r²SCAN": 61.5, "PBEsol": 59.8, "RPBE": 63.3, "r²SCAN with spin–orbit coupling": 76.7}, {"member": "(100), with the current at right angles to [010]", "r²SCAN": 48.8, "PBEsol": 43.3, "RPBE": 46.8, "r²SCAN with spin–orbit coupling": 78.5}, {"member": "(110), with the current along [1-11]", "r²SCAN": 50.0, "PBEsol": 45.3, "RPBE": 49.0, "r²SCAN with spin–orbit coupling": 74.4}, {"member": "(110), with the current at right angles to [1-11]", "r²SCAN": 53.8, "PBEsol": 50.1, "RPBE": 53.7, "r²SCAN with spin–orbit coupling": 70.5}, {"member": "(101), with the current along [010]", "r²SCAN": 59.7, "PBEsol": 58.3, "RPBE": 61.9, "r²SCAN with spin–orbit coupling": 74.8}, {"member": "(101), with the current at right angles to [010]", "r²SCAN": 54.1, "PBEsol": 49.5, "RPBE": 52.6, "r²SCAN with spin–orbit coupling": 84.8}, {"member": "(111), with the current along [1-10]", "r²SCAN": 55.8, "PBEsol": 52.9, "RPBE": 56.5, "r²SCAN with spin–orbit coupling": 67.3}, {"member": "(111), with the current at right angles to [1-10]", "r²SCAN": 51.9, "PBEsol": 46.9, "RPBE": 50.2, "r²SCAN with spin–orbit coupling": 82.2}], "agreement": {"margin": 0.6, "all methods": {"on_each_member's_sign": {"agree": 10, "disagree": 0}, "on_each_pair's_order": {"agree": 27, "disagree": 16, "too_close_to_tell": 2}}, "PBEsol against r²SCAN": {"on_each_member's_sign": {"agree": 10, "disagree": 0}, "on_each_pair's_order": {"agree": 43, "disagree": 0, "too_close_to_tell": 2}, "mean_difference": -3.23, "mean_absolute_difference_as_percent_of_the_mean_size": 6.2, "mean_absolute_difference_in_changes_between_members_as_percent_of_their_mean_size": 24.7}, "RPBE against r²SCAN": {"on_each_member's_sign": {"agree": 10, "disagree": 0}, "on_each_pair's_order": {"agree": 43, "disagree": 0, "too_close_to_tell": 2}, "mean_difference": 0.34, "mean_absolute_difference_as_percent_of_the_mean_size": 3.1, "mean_absolute_difference_in_changes_between_members_as_percent_of_their_mean_size": 27.4}, "r²SCAN with spin–orbit coupling against r²SCAN": {"on_each_member's_sign": {"agree": 10, "disagree": 0}, "on_each_pair's_order": {"agree": 27, "disagree": 15, "too_close_to_tell": 3}, "mean_difference": 18.4, "mean_absolute_difference_as_percent_of_the_mean_size": 35.5, "mean_absolute_difference_in_changes_between_members_as_percent_of_their_mean_size": 147.4}}}]}